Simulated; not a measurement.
{"formula": "Sr8ON3", "space_group": "P6_3mc", "property": "magnetic ground state among collinear orders", "method": {"name": "r²SCAN+rVV10", "program": "dft", "known_error": "On metals with no moment on V to Ni or in an f shell in our tests, it told rightly whether a magnet has a net moment or is an antiferromagnet in 4 of 7, gave moments to 7 of 18 that have no magnetic order, and made weak magnets' moments several times too large. Its competing phases and elements may have used any of our builds. Put on one zero, their energies agreed within 0.13 meV per atom in nine of ten, but about one magnetic run in fifty ended in another state."}, "notes": ["The polarisation is averaged over about 0.1 eV."], "caution": "Some of these results are doubtful; see the notes after them.", "values": {"magnetic_order": "ferromagnetic", "kind_of_order_is_decided_in_this_method": false, "net_moment_μB_per_formula_unit": 1.15, "magnetisation_T": 0.041, "spin_polarisation_at_fermi_level_percent": 76, "list_of_orders": [{"order": "parallel spins", "energy_meV_per_magnetic_atom": 0}, {"order": "no moments", "energy_meV_per_magnetic_atom": 12.5}]}, "structure": {"cell": {"a": 7.656, "c": 12.924}, "sites": [["Sr", "2a", 0, 0, 0], ["Sr", "2b", "1/3", "2/3", 0.2033], ["Sr", "6c", 0.1643, 0.8357, 0.7113], ["Sr", "6c", 0.4831, 0.5169, 0.9785], ["O", "2b", "1/3", "2/3", 0.8527], ["N", "6c", 0.1676, 0.8324, 0.1007]], "relaxed_in": "r²SCAN+rVV10", "starting_structure": "a calculated one from the Alexandria database"}, "ground_state": {"method": "r²SCAN+rVV10", "program": "dft", "energy_above_hull_meV_per_atom": 102}, "notes_on_the_results": {"notes": ["By their coarse meshes of k-points, the list's energies can be several meV off.", "The magnetic order is undecided, since a rougher run with opposed spins, which are slight within the atomic spheres, ended near or below parallel spins and wasn't followed up. The values are for the lowest of the other states. The moment lies between the atoms. DFT often gives a metal weak moments that the real one lacks, so this one's may not be real.", "No state is clearly lower than this one, of those found from eight collinear starts. The list's distances and energies, per magnetic atom, are from rougher runs with fewer k-points, on the structure relaxed from parallel spins. With the two compared states relaxed and with the full k-points, the best other state lies 12.2 meV per magnetic atom higher. Most of the moment lies outside the spheres of the atoms that count as magnetic, so these energies aren't couplings between those atoms' spins. One rougher run, whose opposed spins are slight within the atomic spheres, ended 0.5 meV per magnetic atom above parallel spins, and isn't counted among the other states. So parallel spins may lead by less or not at all. The atoms that count as magnetic here are 7/8 of the Sr, all of the O and all of the N.", "It isn't a half-metal: the majority spin has a gap of 0.47 eV, but the Fermi level lies 0.24 eV below it."]}}